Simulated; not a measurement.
{"formula": "Ba3Ag2Au3", "space_group": "Cmcm", "property": "relaxed structure and formation energy", "method": {"name": "r²SCAN", "program": "dft", "known_error": "On alloys and other crystals with few anions or none in our tests, it missed measured formation enthalpies by 0.05 eV per atom and volumes by 1.5% on average. Its competing phases and elements may have used any of our builds. Put on one zero, their energies agreed within 0.13 meV per atom in nine of ten, but about one magnetic run in fifty ended in another state."}, "notes": ["A learned potential took the relaxation's first steps, and DFT finished it. No distortion of lower symmetry was looked for, except any that an order of spins or orbitals brings, so the crystal may be unstable against one.", "The values with spin–orbit coupling rest on a further run, with no atom moved. All the others leave it out.", "The hull is built from a list of measured and predicted phases of these elements, in the same method. Most of those were relaxed by a learned potential and then loosely by DFT, which in a few left the potential's cell as it was.", "In our tests the cohesive energies of 22 transition metals missed by 0.4 eV per atom on average, and a compound carries its elements' errors in proportion.", "The states at the Fermi level are averaged over about 0.1 eV.", "A label such as Ba1 counts that element's sites, in the structure's order.", "The formation energy is relative to bcc Ba, fcc Ag and fcc Au.", "Our list of phases has no other structure of this formula, so none was compared."], "values": {"formation_energy_eV_per_atom": -0.617, "energy_above_hull_meV_per_atom": 16, "cohesive_energy_eV_per_atom": 3.38, "band_gap_eV": 0.0, "states_at_fermi_level_per_eV_per_atom": 0.41, "unenhanced_sommerfeld_coefficient_mJ_per_K2_per_mol_of_atoms": 0.96, "density_g_per_cm3": 8.38, "volume_Å3_per_atom": 30.18, "magnetic_order": "none", "formation_energy_with_spin_orbit_eV_per_atom": -0.609, "band_gap_with_spin_orbit_eV": 0.0, "states_at_fermi_level_with_spin_orbit_per_eV_per_atom": 0.41, "dimensions_of_bonding": 3, "is_polar": false, "nearest_neighbours_Å": {"Ag–Au": 2.81, "Ba–Au": 3.39}, "neighbours": {"Ba1": "5 Au (2 at 3.39, 1 at 3.44 and 2 at 3.47 Å) and 4 Ag at 3.46 Å", "Ba2": "7 Au at 3.41 to 3.66 Å and 4 Ag (2 at 3.42, 1 at 3.55 and 1 at 3.56 Å)", "Ag": "3 Au (2 at 2.81 and 1 at 2.85 Å) and 6 Ba at 3.42 to 3.56 Å", "Au1": "2 Ag at 2.85 Å (110° apart) and 7 Ba (1 at 3.44, 2 at 3.47 and 4 at 3.66 Å)", "Au2": "2 Ag at 2.81 Å, 1 Au at 2.84 Å and 6 Ba at 3.39 to 3.55 Å"}, "lowest_mixture_of_other_formulas": [{"formula": "BaAgAu", "space_group": "P-6m2", "share_of_atoms": 0.75, "formation_energy_eV_per_atom": -0.58, "structure_is_from": "OQMD"}, {"formula": "BaAu", "space_group": "Pnma", "share_of_atoms": 0.25, "formation_energy_eV_per_atom": -0.789, "structure_is_from": "the Materials Project"}], "energy_above_that_mixture_meV_per_atom": 16}, "structure": {"cell": {"a": 4.793, "b": 11.913, "c": 16.916}, "sites": [["Ba", "4c", 0, 0.1075, 0.25], ["Ba", "8f", 0, 0.3845, 0.0933], ["Ag", "8f", 0, 0.3187, 0.612], ["Au", "4c", 0, 0.8185, 0.25], ["Au", "8f", 0, 0.0959, 0.0498]], "relaxed_in": "r²SCAN", "before_relaxation": {"source": "a calculated one from the Alexandria database", "space_group": "Cmcm", "cell": {"a": 4.844, "b": 12.047, "c": 17.038}, "sites": [["Ba", "4c", 0, 0.1092, 0.25], ["Ba", "8f", 0, 0.3855, 0.094], ["Ag", "8f", 0, 0.3175, 0.6119], ["Au", "4c", 0, 0.8219, 0.25], ["Au", "8f", 0, 0.0961, 0.0494]]}}, "notes_on_the_results": {"notes": ["The relaxed crystal is itself among the listed phases, one from Alexandria.", "No lower state came from starting with parallel or opposed spins."]}, "run_times": {"relaxation_and_ground_state": ["The learned potential PET-MAD, first guess at the structure, which DFT may not use (16 atoms): 13 s on 4 vCPUs (Intel Xeon).", "r²SCAN single point, 2 runs (16 atoms): 36 s (96 k-points, light settings) and 39 s (24 k-points, spin-polarised) on 4 vCPUs (Intel Xeon).", "r²SCAN single point, 9 runs: from 8 s (16 atoms, 96 k-points, spin-polarised, light settings) to 49 s (32 atoms, 48 k-points, spin-polarised, light settings) on 16 vCPUs, summing to 3.7 min.", "r²SCAN relaxation (16 atoms, 96 k-points, 5 steps): 14 s on 16 vCPUs (AMD EPYC).", "r²SCAN single point with band energies (16 atoms, 120 k-points, bands at 112 k-points): 30 s on 16 vCPUs (Intel Xeon).", "r²SCAN single point with density of states (16 atoms, 54 k-points, 432-point k-mesh for the density of states): 32 s on 16 vCPUs (Intel Xeon).", "r²SCAN+SOC single point with density of states (16 atoms, 54 k-points, 432-point k-mesh for the density of states): 1.9 min on 16 vCPUs (Intel Xeon).", "Together these used 1.9 vCPU-hours."]}}